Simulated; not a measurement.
{"formula": "CdMoTeO6", "space_group": "P-42_1m", "property": "the band gap as a Kohn–Sham gap plus an explicit derivative discontinuity", "method": {"name": "the GLLB-SC potential, starting from the crystal as relaxed in r²SCAN+rVV10", "program": "GPAW 26.7.0", "run_in": "GLLB-SC", "in_general": "Kuisma and colleagues' potential (2010) models exact exchange, and jumps when an electron is added. It runs self-consistently on the ground state's structure, in any antiferromagnetic order, without spin–orbit coupling. Against measured gaps (Tran and Blaha's list, 2017), at measured cells, ours err by 0.35 eV without bias for 29 common s–p semiconductors. They average 0.8 eV too high for 19 wide-gap insulators, and 0.9 too low for four copper(I) compounds. GPAW gives the levels and the discontinuity, and our own scripts find the band edges. Any check in JDFTx uses pseudopotentials from an atomic solver of our own, since it can't read GPAW's files."}, "structure": {"cell": {"a": 5.261, "c": 8.991}, "sites": [["Cd", "2a", 0, 0, 0], ["Mo", "2c", 0, 0.5, 0.3155], ["Te", "2c", 0, 0.5, 0.7383], ["O", "4e", 0.1821, 0.6821, 0.4321], ["O", "4e", 0.2823, 0.7823, 0.7869], ["O", "4e", 0.306, 0.806, 0.1258]], "relaxed_in": "r²SCAN+rVV10", "starting_structure": "a measured one from the Crystallography Open Database"}, "values": {"band_gap_in_GLLB-SC_in_eV": 4.74, "excess_of_the_least_direct_gap_over_the_band_gap_in_GLLB-SC_in_eV": 0.11}, "notes_on_the_results": {"notes": ["Band gap in GLLB-SC, by GPAW, on the structure that r²SCAN+rVV10 gave: 4.74 eV, indirect, from A to a point near k = (0.48, 0, 0.44). The least direct gap is 4.85 eV, at a point near k = (0.44, 0, 0.5). Here k is in the reciprocal axes of the conventional cell.", "The Kohn–Sham levels lie 3.60 eV apart, and the derivative discontinuity raises the empty ones by 1.14 eV.", "Band gap in r²SCAN+rVV10 itself, by our DFT code in the ground state: 3.46 eV, indirect, from a point near k = (0.21, 0, 0.5) to a point near k = (0.46, 0, 0.5)."]}, "run_times": {"this_calculation": ["GPAW, GLLB-SC ground state and band-edge search (18 atoms, 36 k-points): 6.4 min on 16 vCPUs (AMD EPYC)."]}}